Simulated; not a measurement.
{"formula": "CaRh2In2", "space_group": "P4/mbm", "property": "orbital make-up of the electronic states", "method": {"name": "r²SCAN, with Löwdin's projections of the states", "program": "our DFT code", "known_error": "In our tests on 61 crystals, our DFT code and VASP agreed within 0.05 eV on a centre and 1 point on a share nine times in ten, but another choice of orbitals often changes a share by 10 to 60% of itself, and typically moves a centre by 0.1 eV, or by 0.3 for an early metal's d and 0.7 for a metal's p."}, "notes": ["Our DFT code projects the states on free atoms' orbitals, made orthogonal by Löwdin's method, and our own script averages over energy, so counts and shares are approximate.", "A shell's centre is the mean energy of the middle 80% of its filled states, over all its element's atoms, and its marks are the means around their 10% and 90% points. Its count includes its share of the bonds, so a formally empty shell has one too.", "Energies are from the Fermi level, and states are counted down to −12 eV, or −17 for In 5s and In 5p. A shell may have gaps between its marks, so its centre is a mean and needn't be a level. Weight in a distant band can pull a mark far out, and the centre too.", "Densities of states are of both spins, and are converged to about 5%, except beside narrow peaks and in dips. Those at the Fermi level are averaged over about 0.1 eV, so beside a steep edge they take in its tail.", "The rest of the states lies in shells that aren't named, such as most elements' outer s, or in no orbital, as between the atoms. Most metals' empty p shells aren't projected on, so their neighbours' counts and shares take in part of that weight.", "The empty d shell of Ca is projected on for the shares, and not for the counts.", "The d shell of Ca is wide enough to take in part of the neighbours' states, so its weight at the Fermi level can be too high.", "These states are calculated without spin–orbit coupling, which would split In 5p."], "caution": "The crystal's structure or ground state is in some doubt; see the notes after the results.", "structure": {"cell": {"a": 7.866, "c": 3.077}, "sites": [["Ca", "2a", 0, 0, 0], ["Rh", "4h", 0.1656, 0.6656, 0.5], ["In", "4g", 0.3682, 0.8682, 0]], "relaxed_in": "r²SCAN", "starting_structure": "a calculated one from the Alexandria database"}, "values": {"filled_shells": {"Rh 4d": {"electrons_per_atom": 8.6, "centre_eV": -2.13, "lower_mark_eV": -3.6, "upper_mark_eV": -1.1}, "In 5s": {"electrons_per_atom": 1.1, "centre_eV": -6.33, "lower_mark_eV": -8.5, "upper_mark_eV": -2.9}, "In 5p": {"electrons_per_atom": 2.2, "centre_eV": -3.23, "lower_mark_eV": -6.7, "upper_mark_eV": -0.8}}, "states_at_the_fermi_level_per_eV_per_atom": 0.34, "mean_states_per_eV_per_atom_in_ranges_from_the_fermi_level": {"−1.5 to 0 eV": 0.76, "−0.3 to 0 eV": 0.32, "0 to 0.3 eV": 0.37, "0 to 1.5 eV": 0.43}, "shares_at_the_fermi_level_percent": {"Rh 4d": 44, "In 5p": 33, "Ca 3d": 10, "In 5s": 3, "the rest": 10}, "states_at_the_fermi_level_per_eV_per_atom_of_its_element": {"Ca 3d": 0.17, "Rh 4d": 0.38, "In 5s": 0.027, "In 5p": 0.28}}, "ground_state": {"method": "r²SCAN", "program": "our DFT code", "energy_above_hull_meV_per_atom": 63, "magnetic_order": "none"}, "notes_on_the_results": {"notes": ["Within 1.5 eV of the Fermi level the density of states, per eV and atom and averaged over about 0.1 eV, is highest (2.00) at the lower end of that range. Within 1.5 eV of the Fermi level it is lowest (0.29) at −0.30 eV.", "The remaining notes are on the crystal's structure and ground state.", "Another structure of this formula, one from Alexandria in space group P4/mbm too but with its atoms arranged differently, lies 51 meV per atom below the crystal."]}, "run_times": {"this_property": ["Our DFT code, r²SCAN single point with density of states, 2 runs (10 atoms, 300 k-points, 1,701-point k-mesh for the density of states): 24 to 33 s each on 16 vCPUs (Intel Xeon).", "Of these, the runs added for the analysis of the shells (methods run: r²SCAN) used 6.4 vCPU-minutes.", "Of these, the runs added for the analysis of the Fermi level (methods run: r²SCAN) used 8.8 vCPU-minutes.", "A calculation may also rest on runs that weren't added for it."]}}